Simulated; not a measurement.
{"material": "amorphous Co₅₀Nb₂₀Ni₁₅Si₁₅", "nominal_atomic_percent": {"Co": 50.0, "Nb": 20.0, "Ni": 15.0, "Si": 15.0}, "how_its_cells_were_made": "The learned potential PET-OMat-S 1.0 cooled 4 melts of about 100 atoms (starting temperature 2000 to 2300 K) at 22 to 25 K/ps, with its pressure corrected to DFT's, to 45% of their starting temperature, and then to 300 K in a few ps. VASP, in r²SCAN at one k-point, with collinear spin from a ferromagnetic start, then relaxed each glass's atoms and volume at 0 K. So fast a quench leaves more disorder than a real glass has, and the composition may really crystallise or unmix.", "cell": "Number 1 of 4. One cell's values scatter about the glass's.", "atoms_in_the_cell": {"Co": 50, "Nb": 20, "Ni": 15, "Si": 15}, "structure": {"method": "A learned potential's quench, relaxed in r²SCAN by VASP.", "cubic_cell_side_angstrom": 10.701, "positions_angstrom": {"Co": [[2.94, 0.67, 1.67], [1.38, 9.45, 6.85], [4.69, 2.35, 6.4], [9.16, 1.85, 0.6], [0.87, 3.05, 3.77], [0.17, 7.06, 8.71], [2.42, 6.39, 9.91], [2.92, 2.77, 5.01], [4.98, 7.77, 7.19], [7.36, 0.13, 8.43], [10.37, 8.81, 2.47], [8.36, 10.27, 6.29], [1.44, 7.8, 5.08], [1.56, 7.16, 2.74], [2.34, 5.26, 1.41], [3.28, 7.67, 1.13], [8.69, 6.17, 7.76], [3.42, 4.56, 6.66], [5.67, 2.36, 4.36], [5.31, 3.51, 8.31], [10.1, 9.92, 8.44], [5.72, 7.33, 2.39], [3.59, 9.66, 8.05], [0.56, 4.96, 10.45], [8.31, 5.15, 2.9], [9.11, 6.66, 10.21], [1.43, 0.86, 4.98], [8.3, 8.51, 8.69], [6.03, 4.15, 10.44], [0.74, 7.08, 0.6], [4.27, 5.53, 8.61], [7.18, 7.9, 6.56], [3.39, 9.07, 5.7], [1.37, 0.79, 8.2], [4.11, 7.79, 9.44], [4.69, 5.95, 0.45], [0.14, 5.7, 6.47], [6.31, 6.2, 4.28], [4.22, 9.53, 2.18], [8.91, 3.95, 6.5], [7.68, 2.43, 2.97], [7.32, 4.0, 4.73], [0.99, 2.97, 1.05], [1.68, 4.88, 8.25], [3.93, 5.75, 2.94], [7.92, 8.48, 0.95], [0.28, 0.55, 10.55], [5.62, 8.35, 0.38], [7.66, 4.15, 8.5], [2.5, 1.26, 10.18]], "Nb": [[8.08, 8.25, 3.99], [1.96, 5.3, 4.53], [9.24, 1.72, 4.79], [0.79, 3.02, 6.45], [6.55, 6.56, 9.22], [2.45, 7.06, 7.27], [7.1, 2.11, 6.69], [9.88, 8.11, 6.45], [8.67, 0.04, 2.23], [9.43, 1.82, 8.33], [3.27, 3.84, 10.28], [0.64, 0.84, 2.61], [5.66, 10.32, 6.44], [3.92, 0.45, 4.17], [1.67, 9.05, 9.44], [6.27, 5.27, 6.7], [5.88, 4.29, 2.3], [8.67, 4.19, 0.19], [4.77, 1.06, 8.81], [3.15, 3.04, 2.64]], "Ni": [[0.17, 5.06, 2.3], [2.9, 2.72, 8.05], [6.99, 0.27, 4.31], [10.37, 9.8, 4.58], [10.12, 8.91, 0.02], [4.65, 2.04, 0.5], [1.97, 9.57, 3.52], [5.55, 8.69, 4.5], [6.42, 0.04, 0.16], [8.44, 6.09, 5.4], [10.07, 4.42, 8.54], [10.28, 6.77, 4.05], [5.62, 1.0, 2.38], [4.17, 6.6, 5.34], [3.88, 10.0, 10.55]], "Si": [[10.53, 0.35, 6.51], [3.56, 7.9, 3.63], [3.07, 0.74, 6.65], [1.6, 9.38, 1.28], [6.87, 2.22, 0.96], [0.89, 2.8, 9.38], [6.41, 9.58, 2.45], [9.74, 3.09, 2.43], [9.98, 4.51, 4.56], [4.62, 4.38, 4.67], [7.17, 6.22, 1.04], [9.47, 6.83, 1.84], [7.1, 2.19, 9.38], [8.68, 10.54, 10.23], [5.86, 9.23, 8.93]]}}, "density": {"method": "The volume that VASP's r²SCAN gave after the learned potential's quench.", "known_error": "Against 31 measured amorphous metals it was 3% high on average, and its root-mean-square error in a change was 9%.", "g_per_cm3": 8.28}}